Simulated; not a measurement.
{"formula": "RuGa", "space_group": "C2/m", "property": "Bader charges", "method": {"name": "r²SCAN, with Bader's analysis of the density", "program": "our DFT code", "known_error": "In our tests on over 100 crystals, our DFT code's and VASP's mean charges of an element differed by 0.01 e in the median, and by about 0.3 e at most, in perchlorates, where our DFT code's match a calculation with all the electrons."}, "notes": ["A Bader charge is not an oxidation state: in a salt it's usually smaller, and in an alloy it also counts how the atoms share the space.", "Our own script averages the atoms' charges, and gives any maximum of the density on a bond between two like atoms of a non-metal or metalloid to those atoms.", "Electrons between the atoms, as in an electride, count as an atom's unless the density has a maximum there."], "caution": "The crystal's structure or ground state is in some doubt; see the notes after the results.", "values": {"mean_charges_e": {"Ru": -0.47, "Ga": 0.47}, "mean_basin_volumes_Å3": {"Ru": 16.1, "Ga": 11.6}}, "structure": {"cell": {"a": 9.341, "b": 2.881, "c": 4.342, "beta": 108.52}, "sites": [["Ru", "4i", 0.1327, 0, 0.3047], ["Ga", "4i", 0.386, 0, 0.1999]], "relaxed_in": "r²SCAN", "starting_structure": "a calculated one from the Alexandria database"}, "ground_state": {"method": "r²SCAN", "program": "our DFT code", "energy_above_hull_meV_per_atom": 67, "magnetic_order": "none"}, "notes_on_the_results": {"notes": ["The remaining notes are on the crystal's structure and ground state.", "Another structure of this formula, a measured one (COD 1523920) in space group Pm-3m, lies 63 meV per atom below the crystal."]}, "run_times": {"this_property": ["Our DFT code, r²SCAN single point with Bader charges (4 atoms, 4,096 k-points): 13 s on 16 vCPUs (Intel Xeon)."]}}